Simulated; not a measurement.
{"material": "amorphous SiO₂/largely crystalline HfO₂ with an oxide layer of 75% Zr and 25% Na", "family": "dipole layers between amorphous silica and largely crystalline hafnia", "design": {"dopant": "Zr", "codopant": "Na", "share": 25}, "added_cations_1e14_per_cm2": {"Na": 1.81, "Zr": 5.44}, "method": "Learned potentials made this structure. NEP89 quenched the two films, and PET-MAD relaxed them, and then, with every mass set to 25 u, melted the middle of the stack at 5000 K, held it at 3200 K for 4.5 ps, cooled it to 1400 K in 9 ps and then to 100 K, and relaxed it. r²SCAN at 500 eV (PAW, Γ point, dipole correction) then relaxed it for up to 12 steps, towards 0.12 eV/Å. Atoms tagged 0 stayed where the potentials put them, and those tagged 2 moved as one body. The undoped stacks' and crystalline oxides' values were calculated beforehand in the DFT code, with the same PAW files. A threshold shift is the vacuum step of a blank, which is the same stack with a layer of HfO₂, less this stack's.", "check_against_measurements": "This method missed its check: for six elements, differences between mean shifts were 0.32 V off, where 0.25 was allowed and predicting no change gives 0.44. That supports a large change's direction, and not its size. The other quantities are unchecked. No measured shift was compared for Na. No measured shift was compared for Zr.", "limits": "There is no silicon channel, gate metal or fixed charge, and the layer was put at the interface by hand. The potentials have no explicit long-range electrostatics. PET-MAD's energies favour large dipoles more than r²SCAN's do, so it probably exaggerates differences between layers. The slab's free faces can set its gap. The melt's height is fixed by an assumed volume for each oxide, which the added thickness mostly repeats.", "note": "This is one small glass. Its step scatters from glass to glass by 0.6 to 1.2 V, depending on the layer, so only the mean of many is a prediction. A state's shares are as the DFT code divides it among the atoms, and another division would give other shares.", "zero_of_the_shifts": "The blank only adds HfO₂ to HfO₂, which should shift nothing, yet its vacuum step lies 0.26 ± 0.05 V from that of the stack with no layer, for an unknown cause. So the zero of these shifts is unsure by about that much, and those from the blank were mostly more negative than the measured ones.", "threshold_shift_of_all_cells_V": {"mean": -0.462, "standard_error": 0.076, "cells": 128, "mean_from_the_stack_with_no_layer": -0.198}, "r2SCAN": {"vacuum_step_hafnia_less_silica_eV": -0.07, "slab_gap_eV": 4.037, "highest_filled_state_shares": {"O": 0.95, "Si": 0.0, "Hf": 0.04, "Zr": 0.0, "Na": 0.0}, "lowest_empty_state_shares": {"O": 0.34, "Si": 0.01, "Hf": 0.14, "Zr": 0.51, "Na": 0.0}, "threshold_shift_V": -1.557, "largest_force_left_eV_per_angstrom": 0.085, "dopants": {"Na": {"effective_coordination_number": 5.3, "oxygen_bond_angstrom": 2.424, "share_of_its_oxygens_on_Si": 0.64, "share_of_its_oxygens_on_Hf": 0.36}, "Zr": {"effective_coordination_number": 5.26, "oxygen_bond_angstrom": 2.077, "share_of_its_oxygens_on_Si": 0.27, "share_of_its_oxygens_on_Hf": 0.65}}, "Si_O_Si_bridges": 43, "oxygens_on_one_Si": 10, "O_O_bonds": 0}, "structure_from_the_learned_potentials": {"cell_angstrom": [10.5, 10.5, 29.0], "elements": "O O O Si O Si Si Si O O O O O O Si O Si Si O O O O O O Si O Si O O Si Si Si O Si O O O Si Si O O O O O O O O Si O O O Si O Si O O O O O O Si O Si O Si O Si O Si O Si O O O O O O O Hf O O O O O O Hf Hf Hf O Hf O Hf O O Hf O O O O O O O O O O Hf O O Hf O O O O Hf O Hf Hf O O O O Hf O Hf O O Hf O O O Hf Hf O O Hf Hf Hf Hf O Hf Hf O O Hf Zr O O O O O O Na Zr O Zr O Na O Zr O Zr O O O Zr", "tags": "101000111111111001111000110001010101111100111011101011100000001001110000112112112122122211111222121211211222112211112222212112211111212222212221111111111111111111111", "positions_angstrom": [[4.975, 7.768, 11.521], [4.009, 0.845, 6.008], [8.361, 4.525, 16.012], [4.506, 9.771, 6.123], [3.148, 3.468, 6.475], [2.521, 4.906, 7.072], [3.469, 4.985, 10.009], [8.891, 3.004, 9.485], [4.795, 10.212, 12.612], [0.132, 5.476, 10.764], [3.148, 4.014, 15.525], [9.659, 1.657, 13.954], [2.605, 6.099, 10.754], [7.73, 10.463, 14.55], [6.711, 2.657, 11.555], [4.399, 2.02, 8.368], [7.486, 9.611, 6.314], [4.038, 2.076, 10.042], [4.188, 2.253, 13.372], [3.152, 1.069, 11.086], [9.422, 10.006, 12.542], [7.993, 0.663, 6.173], [10.472, 0.589, 6.558], [8.596, 8.468, 5.9], [5.563, 9.28, 11.578], [7.075, 9.148, 12.108], [9.773, 7.464, 6.456], [3.448, 8.718, 5.412], [9.188, 4.302, 8.586], [3.677, 0.893, 12.696], [3.411, 1.947, 7.071], [8.592, 8.797, 11.802], [0.634, 7.739, 5.567], [10.221, 4.23, 11.717], [2.069, 1.305, 7.729], [2.513, 0.336, 13.694], [8.942, 1.866, 16.59], [8.505, 0.659, 13.36], [1.179, 6.616, 11.27], [7.523, 3.224, 10.269], [2.666, 6.396, 6.364], [0.243, 10.16, 8.953], [8.928, 8.732, 10.232], [3.175, 3.431, 10.318], [8.878, 4.749, 12.494], [9.349, 5.873, 6.383], [5.676, 9.837, 10.051], [10.122, 2.042, 15.478], [0.866, 7.992, 10.439], [8.902, 1.745, 8.452], [5.447, 1.995, 10.8], [9.834, 4.478, 7.097], [4.996, 5.267, 10.425], [7.852, 6.01, 12.56], [9.995, 2.929, 10.71], [1.863, 9.152, 7.252], [10.144, 7.732, 8.033], [6.03, 9.548, 5.542], [9.42, 3.087, 6.292], [0.948, 4.583, 7.246], [9.185, 1.55, 6.851], [3.348, 5.159, 8.429], [5.702, 6.693, 10.529], [7.209, 9.273, 7.877], [2.166, 7.961, 6.138], [8.394, 0.971, 19.355], [10.316, 8.63, 9.379], [8.916, 7.391, 12.61], [1.078, 0.036, 7.613], [4.611, 9.432, 7.721], [5.838, 8.989, 8.675], [5.655, 7.423, 9.064], [8.444, 4.108, 18.927], [6.111, 4.375, 20.046], [1.836, 4.326, 23.536], [0.696, 7.821, 19.924], [3.224, 9.813, 17.324], [4.275, 0.816, 23.586], [1.984, 2.635, 19.394], [8.511, 7.728, 15.442], [1.871, 2.579, 21.579], [6.949, 6.068, 13.865], [1.835, 0.825, 23.532], [7.088, 7.82, 23.536], [0.367, 2.685, 18.138], [5.712, 4.32, 22.062], [0.464, 4.322, 22.06], [8.381, 6.069, 23.16], [6.284, 3.773, 12.607], [7.096, 2.686, 19.48], [5.653, 0.572, 16.242], [2.046, 5.987, 19.366], [5.936, 7.619, 19.835], [4.278, 4.318, 23.587], [5.712, 0.818, 22.064], [9.525, 0.821, 23.588], [3.373, 6.133, 17.576], [1.873, 9.57, 21.578], [8.457, 9.529, 17.672], [9.528, 4.32, 23.586], [0.652, 0.903, 16.068], [0.5, 6.095, 18.019], [9.844, 2.573, 21.77], [5.63, 4.538, 15.692], [5.811, 7.843, 16.173], [8.379, 9.568, 23.162], [9.849, 9.574, 21.773], [4.596, 2.568, 21.773], [9.985, 0.821, 18.131], [0.331, 3.47, 15.55], [7.122, 6.071, 21.577], [9.847, 6.071, 21.767], [5.948, 5.869, 17.872], [7.285, 5.99, 19.439], [5.823, 9.474, 18.158], [7.14, 6.097, 15.953], [8.378, 2.57, 23.163], [4.597, 9.567, 21.77], [7.124, 9.565, 21.579], [7.087, 4.322, 23.533], [1.837, 7.819, 23.53], [7.304, 9.637, 19.493], [1.873, 6.067, 21.574], [4.769, 7.584, 18.068], [3.358, 5.249, 13.293], [4.598, 6.068, 21.77], [0.461, 0.824, 22.063], [5.932, 0.853, 19.886], [3.233, 2.35, 17.624], [8.469, 6.397, 17.726], [2.074, 9.584, 19.415], [4.196, 4.218, 17.296], [9.529, 7.818, 23.583], [0.659, 0.786, 19.879], [0.464, 7.82, 22.058], [5.716, 7.818, 22.063], [3.128, 6.068, 23.158], [3.127, 2.57, 23.161], [4.277, 7.818, 23.587], [9.858, 7.83, 18.347], [3.129, 9.567, 23.161], [7.121, 2.569, 21.58], [7.084, 0.819, 23.533], [4.742, 4.099, 13.918], [1.672, 4.779, 14.339], [3.186, 0.753, 19.597], [1.041, 6.747, 12.879], [0.859, 4.363, 20.009], [7.172, 6.36, 11.124], [8.475, 7.907, 19.771], [3.238, 4.283, 19.228], [6.932, 2.567, 15.922], [2.162, 10.226, 15.633], [0.558, 9.522, 17.983], [6.921, 9.538, 16.172], [0.844, 3.761, 12.76], [0.816, 1.344, 11.964], [7.608, 1.493, 12.297], [9.798, 4.476, 17.343], [0.387, 5.966, 15.367], [10.242, 7.516, 14.441], [1.087, 8.734, 15.171], [3.214, 7.893, 19.406], [5.769, 2.74, 17.955], [4.659, 0.904, 18.065]]}, "structure_after_r2SCAN": {"cell_angstrom": [10.5, 10.5, 29.0], "elements": "O O O Si O Si Si Si O O O O O O Si O Si Si O O O O O O Si O Si O O Si Si Si O Si O O O Si Si O O O O O O O O Si O O O Si O Si O O O O O O Si O Si O Si O Si O Si O Si O O O O O O O Hf O O O O O O Hf Hf Hf O Hf O Hf O O Hf O O O O O O O O O O Hf O O Hf O O O O Hf O Hf Hf O O O O Hf O Hf O O Hf O O O Hf Hf O O Hf Hf Hf Hf O Hf Hf O O Hf Zr O O O O O O Na Zr O Zr O Na O Zr O Zr O O O Zr", "tags": "101000111111111001111000110001010101111100111011101011100000001001110000112112112122122211111222121211211222112211112222212112211111212222212221111111111111111111111", "positions_angstrom": [[5.101, 7.725, 11.552], [4.009, 0.845, 6.008], [8.56, 4.686, 15.734], [4.506, 9.771, 6.123], [3.148, 3.468, 6.475], [2.521, 4.906, 7.072], [3.533, 5.001, 10.005], [8.907, 3.004, 9.466], [4.893, 10.219, 12.587], [0.27, 5.471, 10.604], [3.305, 4.235, 15.347], [9.868, 1.771, 13.659], [2.715, 6.218, 10.635], [7.953, 10.662, 14.386], [6.793, 2.64, 11.478], [4.399, 2.02, 8.368], [7.486, 9.611, 6.314], [4.078, 2.091, 10.035], [4.229, 2.262, 13.292], [3.22, 1.05, 11.041], [9.566, 10.015, 12.39], [7.993, 0.663, 6.173], [10.472, 0.589, 6.558], [8.596, 8.468, 5.9], [5.654, 9.25, 11.587], [7.168, 9.14, 12.124], [9.773, 7.464, 6.456], [3.448, 8.718, 5.412], [9.188, 4.302, 8.586], [3.753, 0.878, 12.656], [3.411, 1.947, 7.071], [8.663, 8.829, 11.711], [0.634, 7.739, 5.567], [10.356, 4.237, 11.578], [2.069, 1.305, 7.729], [2.588, 0.295, 13.617], [9.169, 2.043, 16.32], [8.707, 0.744, 13.144], [1.264, 6.638, 11.147], [7.536, 3.293, 10.202], [2.666, 6.396, 6.364], [0.243, 10.16, 8.953], [8.887, 8.766, 10.128], [3.218, 3.449, 10.322], [9.024, 4.772, 12.354], [9.349, 5.873, 6.383], [5.724, 9.816, 10.061], [10.325, 2.16, 15.19], [0.866, 8.034, 10.409], [8.902, 1.745, 8.452], [5.5, 2.007, 10.756], [9.834, 4.478, 7.097], [5.075, 5.242, 10.392], [8.014, 6.04, 12.379], [10.058, 2.916, 10.63], [1.863, 9.152, 7.252], [10.144, 7.732, 8.033], [6.03, 9.548, 5.542], [9.42, 3.087, 6.292], [0.948, 4.583, 7.246], [9.185, 1.55, 6.851], [3.348, 5.159, 8.429], [5.778, 6.672, 10.503], [7.209, 9.273, 7.877], [2.166, 7.961, 6.138], [8.719, 1.163, 19.062], [10.304, 8.644, 9.354], [9.082, 7.398, 12.402], [1.078, 0.036, 7.613], [4.611, 9.432, 7.721], [5.838, 8.989, 8.675], [5.655, 7.423, 9.064], [8.749, 4.309, 18.619], [6.442, 4.559, 19.746], [2.19, 4.512, 23.237], [1.021, 8.038, 19.612], [3.57, 9.842, 17.128], [4.629, 1.003, 23.287], [2.277, 2.808, 19.103], [8.631, 7.912, 15.161], [2.225, 2.765, 21.28], [7.091, 6.161, 13.649], [2.189, 1.012, 23.233], [7.441, 8.006, 23.238], [0.661, 2.868, 17.834], [6.066, 4.506, 21.764], [0.818, 4.509, 21.761], [8.734, 6.255, 22.861], [6.444, 3.69, 12.612], [7.421, 2.876, 19.184], [5.878, 0.711, 15.97], [2.345, 6.169, 19.091], [6.277, 7.814, 19.545], [4.631, 4.505, 23.288], [6.066, 1.004, 21.764], [9.879, 1.008, 23.289], [3.65, 6.322, 17.342], [2.227, 9.757, 21.279], [8.804, 9.697, 17.394], [9.882, 4.507, 23.287], [0.843, 1.026, 15.781], [0.785, 6.275, 17.758], [10.198, 2.76, 21.471], [5.819, 4.676, 15.467], [6.007, 8.004, 15.92], [8.733, 9.755, 22.863], [10.203, 9.76, 21.474], [4.95, 2.755, 21.474], [10.297, 1.008, 17.836], [0.539, 3.582, 15.243], [7.476, 6.257, 21.278], [10.201, 6.257, 21.468], [6.218, 6.043, 17.613], [7.605, 6.172, 19.148], [6.167, 9.654, 17.893], [7.315, 6.226, 15.721], [8.732, 2.757, 22.864], [4.951, 9.754, 21.471], [7.477, 9.751, 21.28], [7.441, 4.509, 23.234], [2.191, 8.006, 23.231], [7.656, 9.821, 19.213], [2.227, 6.254, 21.275], [5.035, 7.788, 17.829], [3.498, 5.21, 12.984], [4.951, 6.255, 21.471], [0.815, 1.01, 21.764], [6.27, 1.042, 19.588], [3.524, 2.515, 17.356], [8.756, 6.602, 17.414], [2.417, 9.748, 19.142], [4.471, 4.39, 17.092], [9.883, 8.005, 23.284], [0.987, 0.953, 19.562], [0.818, 8.006, 21.759], [6.069, 8.004, 21.764], [3.482, 6.254, 22.86], [3.481, 2.756, 22.862], [4.631, 8.004, 23.288], [10.175, 8.02, 18.046], [3.482, 9.753, 22.862], [7.475, 2.755, 21.281], [7.438, 1.006, 23.234], [4.83, 4.114, 13.785], [1.818, 4.898, 14.116], [3.519, 0.919, 19.314], [1.173, 6.721, 12.757], [1.177, 4.537, 19.709], [7.296, 6.338, 10.955], [8.821, 8.085, 19.485], [3.551, 4.454, 18.987], [7.176, 2.716, 15.593], [2.288, 10.192, 15.575], [0.949, 9.714, 17.617], [7.158, 9.667, 15.944], [1.028, 3.802, 12.564], [0.987, 1.399, 11.85], [7.77, 1.456, 12.041], [10.064, 4.678, 17.013], [0.466, 6.034, 15.2], [10.361, 7.587, 14.252], [1.234, 8.712, 15.037], [3.542, 8.053, 19.212], [6.068, 2.914, 17.675], [4.983, 1.084, 17.8]]}, "run_times": ["melt and quench of 2 cells with the learned potential PET-MAD, 64 runs (165 atoms): 2,110 to 6,546 s each on 4 vCPUs (AMD EPYC, Intel Xeon).", "r²SCAN relaxation, 128 runs (165 atoms): 109 to 1,124 s each on 16 vCPUs (AMD EPYC, Intel Xeon).", "HSE06 single point, 4 runs (165 atoms): 453 to 757 s each on 16 vCPUs (AMD EPYC)."]}